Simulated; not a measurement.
{"formula": "Rb3ScCr2S6", "space_group": "C2/m", "property": "refractive index and optical absorption", "method": {"name": "r²SCAN by independent particles, moved to HSE06's gap, without excitons, local fields, phonons or spin–orbit coupling", "program": "dft", "known_error": "We have no test on magnets, and in our tests on 54 other crystals with direct gaps over 1.2 eV, it missed the refractive index measured below the gap by 3% on average."}, "notes": ["In a magnet one shift for all transitions is crude, and those within an ion's own shell, which colour many such crystals, are missing.", "HSE06 can open a false gap in a magnetic chalcogenide, pnictide or intermetallic compound of V, Cr, Fe, Co or Ni that is really a metal, or make a real gap far too wide: in one of our tests three times the measured one.", "The onsets share the error of HSE06's gap. In our tests on 44 magnetic insulators of 3d metals, HSE06 missed the measured gap, mostly an edge of absorption, by 0.7 eV on average, and was usually too wide.", "Coordinates of k are in the reciprocal axes of the conventional cell.", "The remaining notes are on the crystal's structure and ground state.", "r²SCAN can choose the wrong magnetic order, or give one to a crystal that really has none."], "caution": "The crystal's structure or ground state is in some doubt; see the notes after the results.", "values": {"refractive_index_at_long_wavelengths": 2.38, "electronic_permittivity": 5.66, "refractive_index_at_589_nm": 2.56, "refractive_index_at_589_nm_by_polarisation": {"perpendicular to the ab plane": 2.38, "along b": 2.65, "along a": 2.65}, "birefringence_at_long_wavelengths": 0.187, "birefringence_at_589_nm": 0.276, "abbe_number": 8.0, "onset_of_direct_absorption_at_1_per_μm_eV": 2.84, "onset_above_band_gap_eV": 0.26, "onset_of_direct_absorption_at_10_per_μm_eV": 2.97, "direct_absorption_at_589_nm_per_μm": 0, "efficiency_of_an_ideal_solar_cell_0.5_μm_thick_by_direct_absorption_percent": 6.0}, "structure": {"cell": {"a": 6.452, "b": 11.174, "c": 7.798, "beta": 106.04}, "sites": [["Rb", "2a", 0, 0, 0], ["Rb", "4g", 0, 0.3369, 0], ["Sc", "2d", 0, 0.5, 0.5], ["Cr", "4h", 0, 0.1668, 0.5], ["S", "4i", 0.2105, 0, 0.6739], ["S", "8j", 0.2323, 0.3262, 0.6753]], "relaxed_in": "r²SCAN", "starting_structure": "a calculated one from the Alexandria database"}, "ground_state": {"method": "r²SCAN", "program": "dft", "energy_above_hull_meV_per_atom": 20, "magnetic_order": "ferromagnetic", "kind_of_order_is_decided_in_this_method": false}, "notes_on_the_results": {"notes": ["Every transition is moved up by 0.84 eV, which makes the least direct gap 2.80 eV, as in HSE06. The band gap in HSE06 is 2.58 eV, and without phonons nothing is absorbed between the two.", "The transition across r²SCAN's least direct gap, at a point near k = (0, 0.64, 0), is weak: its Kane energy 2|p|²/m is 0.09 eV, as a mean over polarisations. The first transition at that point whose mean Kane energy is 1 eV or more lies 1.75 eV higher.", "Some polarisation reaches 1 per μm at 2.80 eV, and at 2.90 eV all of them do, a spread of 0.09 eV. The first polarisation lies at 23° from a and the last nearly perpendicular to the ab plane, 70° apart.", "Up to 10 eV, the mean ε₂, smoothed by 0.1 eV, has peaks of 6.8 at 4.5 eV, 6.9 at 5.6 eV, 6.0 at 6.2 eV and 5.0 at 9.0 eV.", "Sunlight (AM1.5G) offers 5.3 mA/cm² above the band gap of 2.58 eV, of which a film 500 nm thick on a mirror, with no reflection at its front, absorbs 2.9 by direct transitions. With only the radiative loss of a perfect absorber with that gap, a film's efficiency would be 6.0%.", "The remaining notes are on the crystal's structure and ground state.", "The magnetic order is undecided, since the lowest states are too close to rank with confidence.", "The gap depends on the order: in r²SCAN and on the same k-points, another state, with opposed spins and no net moment, has a gap that is 0.11 eV wider.", "Without a U, the gap in r²SCAN of a compound with moments on an open d shell can be several times too narrow."]}, "run_times": {"this_property": ["HSE06 single point with band energies (12 atoms, 30 k-points, bands at 10 k-points, spin-polarised): 37 s on 16 vCPUs (Intel Xeon).", "r²SCAN single point with independent-particle optics (12 atoms, 192 k-points, 120 bands, k·p interpolation between the k-points, spin-polarised): 76 s on 16 vCPUs (Intel Xeon).", "r²SCAN single point with independent-particle optics (12 atoms, 192 k-points, 1 k-point for the optics, 36 empty bands, spin-polarised): 63 s on 16 vCPUs (Intel Xeon).", "Together these used 47 vCPU-minutes."]}}